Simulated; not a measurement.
{"formula": "KSnO2", "space_group": "P-1", "property": "band gap", "method": {"name": "HSE06, without phonons or spin–orbit coupling, but for the values that name the coupling", "program": "dft", "known_error": "In our tests on 31 oxides and halides of Zn, Cd, Ga, In, Ge, Sn or Sb, HSE06's gap was nearly always narrower than the measured one, by 0.55 eV on average."}, "notes": ["The change that spin–orbit coupling makes to the gap is from HSE06 made self-consistent with it.", "Coordinates of k are in the reciprocal axes of the conventional cell."], "values": {"band_gap_eV": 3.61, "gap_type": "indirect", "valence_top_at": "zone-boundary point k = (0, 0.5, −0.5)", "conduction_bottom_at": "zone-boundary point k = (0, 0.5, 0)", "least_direct_gap_eV": 3.82, "least_direct_gap_at": "zone-boundary point k = (0.5, 0, −0.5)", "band_gap_with_spin_orbit_eV": 3.61, "least_direct_gap_with_spin_orbit_eV": 3.82}, "structure": {"cell": {"a": 6.613, "b": 6.667, "c": 7.408, "alpha": 96.63, "beta": 115.55, "gamma": 101.63}, "sites": [["K", "2i", 0.2273, 0.0191, 0.2356], ["K", "2i", 0.258, 0.554, 0.5145], ["Sn", "2i", 0.2385, 0.509, 0.0006], ["Sn", "2i", 0.2935, 0.1105, 0.7617], ["O", "2i", 0.0169, 0.3309, 0.0911], ["O", "2i", 0.0887, 0.3106, 0.7173], ["O", "2i", 0.4533, 0.7073, 0.2888], ["O", "2i", 0.4806, 0.3092, 0.0585]], "relaxed_in": "r²SCAN", "starting_structure": "a calculated one from the Materials Project"}, "ground_state": {"method": "r²SCAN", "program": "dft", "energy_above_hull_meV_per_atom": 26, "band_gap_eV": 2.98, "band_gap_with_spin_orbit_eV": 2.99, "magnetic_order": "none"}, "run_times": {"this_property": ["HSE06 single point with band energies, 2 runs (16 atoms): 22 s (18 k-points, bands at 3 k-points) and 35 s (36 k-points, bands at 7 k-points) on 16 vCPUs (AMD EPYC).", "HSE06+SOC single point with band energies (16 atoms, 18 k-points, bands at 3 k-points): 2.5 min on 16 vCPUs (AMD EPYC).", "Together these used 55 vCPU-minutes."]}}